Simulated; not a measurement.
{"formula": "RbBrO3", "space_group": "R3m", "property": "electronic permittivity and Born charges", "method": {"name": "HSE06 perturbation theory, with the ions held, on the structure from r²SCAN", "program": "dft", "known_error": "In our tests of HSE06 on 19 crystals without moments, the electronic permittivity was typically 2% from the measured one, and at worst 35% too low."}, "notes": ["The indices and the reflectance, at normal incidence, hold well below the gap and above the vibrations, and the polarisability is by Clausius and Mossotti's relation. A single permittivity is a mean over directions, and the single index and the reflectance follow from the mean electronic permittivity. The principal indices are listed lowest first, and the birefringence is their spread.", "Tensors have x along a and y in the plane of a and b, and a Born tensor is that of the atom at its site's listed position, with a row for each direction of the field.", "The structure's stability wasn't tested in HSE06.", "The remaining notes are on the crystal's structure and ground state.", "The gap in r²SCAN is typically 20 to 30% too narrow, by our tests."], "caution": "The crystal's structure or ground state is in some doubt; see the notes after the results.", "structure": {"cell": {"a": 6.204, "c": 8.099}, "sites": [["Rb", "3a", 0, 0, 0], ["Br", "3a", 0, 0, 0.4731], ["O", "9b", 0.1409, 0.8591, 0.3877]], "relaxed_in": "r²SCAN", "starting_structure": "a calculated one from the Materials Project"}, "values": {"electronic_permittivity": 2.64, "refractive_index": 1.63, "principal_refractive_indices": [1.538, 1.669, 1.669], "birefringence": 0.13, "reflectance_below_the_gap": 0.057, "electronic_polarisability_Å3_per_formula_unit": 7.61, "electronic_permittivity_tensor": [[2.78, 0, 0], [0, 2.78, 0], [0, 0, 2.37]], "born_charges_e": [{"site": "Rb", "mean": 1.26, "tensor": [[1.29, 0, 0], [0, 1.29, 0], [0, 0, 1.19]]}, {"site": "Br", "mean": 2.52, "tensor": [[2.99, 0, 0], [0, 2.99, 0], [0, 0, 1.58]]}, {"site": "O", "mean": -1.26, "tensor": [[-1.7, 0.47, 0.57], [0.47, -1.16, -0.33], [0.08, -0.04, -0.92]]}]}, "ground_state": {"method": "r²SCAN", "program": "dft", "energy_above_hull_meV_per_atom": 134, "magnetic_order": "none"}, "notes_on_the_results": {"notes": ["The remaining notes are on the crystal's structure and ground state.", "Learned potentials relaxed some other structures of this formula and put them higher, and DFT didn't calculate them, so one may still be lower."]}, "run_times": {"this_property": ["HSE06 single point (5 atoms, 32 k-points): 3 s on 16 vCPUs (AMD EPYC).", "HSE06 DFPT permittivity and Born charges with their ground state (5 atoms, 32 k-points, further k-points of its own for the field's response): 17 s on 16 vCPUs (Intel Xeon).", "Together these used 5.3 vCPU-minutes."]}}